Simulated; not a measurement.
{"fragment": "BF", "formula": "BF", "covered_by": "B*, 26 in the cell, or 23.4 a nm²", "face": "Mo(321)", "about": "Part of a network of reactions for the thermal atomic layer deposition of Mo on itself. The slab was cut from the crystal at rev-vdW-DF2's lattice (a = 3.149 Å), and is 8.2 Å thick, with its lowest 45% of atoms held. It has narrow (110) terraces, between close-packed steps. In rev-vdW-DF2's tests of this slab with Cl, CO and an adatom, a finer k-mesh than the energies' moved an energy of adsorption by up to 0.02 eV (0.9%), a wider cell (where the site was the same) by 0.010 eV (0.5%), and more held layers by 0.007 eV (0.4%), where the percentages are of those energies' mean size.", "method": "Plane-wave PAW DFT in our DFT code. rev-vdW-DF2 made the structures and vibrations, from starts that learned potentials proposed, and r²SCAN+rVV10, optB88-vdW and RPBE are single points on those structures. optB88-vdW is close kin to rev-vdW-DF2, so their agreement shows little. RPBE has no dispersion, so it binds large fragments too weakly, to the slab and to each other. A star marks what is adsorbed. Energies are electronic, with no zero-point energy unless they say so. PET-MAD ran with D3 dispersion. The slab is Mo66, with its lowest 30 atoms held, in a cell of 1.11 nm² by 25 Å, with a dipole correction. Its k-mesh is 2×2 shifted for structures and 3×3 for energies, which are extrapolated from a Gaussian smearing of 0.2 eV. Each energy had a search for lower electronic states. rev-vdW-DF2's also tested for a magnet, and the other methods have spin only where it found one. In a bond or a structure the slab's atoms are marked (s) and the layer's (l), and z is from the slab's highest atom under the layer alone. Atoms count as bonded within 1.22 times the sum of their covalent radii plus 0.1 Å, and hollows of different stacking aren't told apart. Wavenumbers are with the slab held still, so by the reduced mass the stretch of a bond to one of its atoms is too low, by up to about half where that atom is much the lighter. The layer is held still too, so the stretch of a heavy atom's bond to one of its light atoms can be several times too low. The layer serves as the surface. Its atoms stay near their places in the lowest arrangement found in which all touch the slab, and none of the slab's moves by over about 1.8 Å. Each energy is taken against that layer alone. Whatever the equation names is added to the whole layer. Whether such a layer would form, or last at a process's temperature, isn't tested here.", "the_layer_alone_in_rev-vdW-DF2": {"copies_by_their_bonds": {"B to 3 Mo": 17, "B to 4 Mo": 5, "B to 5 Mo": 3, "B to 2 Mo": 1}, "contacts_of_bonding_length_between_copies": {"B–B": 41}, "it_rebuilds_the_face": "It moves atoms of the slab by up to about 1.4 Å."}, "known_errors": ["Against 9 binding energies of H, O and small molecules on Ru, Rh and Ir, derived from measurements, the mean absolute error was 0.33 eV (29% of the mean size) in rev-vdW-DF2, 0.49 (43%) in r²SCAN+rVV10, 0.33 (29%) in optB88-vdW and 0.29 (25%) in RPBE. In rev-vdW-DF2, all of them were too strong. RPBE's error is mostly that of NH₃ and two alkanes, which it binds too weakly or not at all. In rev-vdW-DF2, 7 differences between them of over 0.2 eV (0.61 on average) were 25% off, and 100% had the right sign. So rev-vdW-DF2 missed our pass mark (0.2 eV and 25%, with differences under 50% off and 85% right in sign). Trends between faces are barely tested. No measured case had a halogen, a precursor or a large ligand, or was on Mo or a compound.", "That check is of clean faces. Among spectators only two values were checked, water's binding among O on Ru and CO's barrier to burning among O on Rh (with 0.44 of a layer, against the measured 0.5), and the mean absolute error was 0.18 eV (20% of the mean size) in rev-vdW-DF2, 0.33 (37%) in r²SCAN+rVV10, 0.18 (21%) in optB88-vdW and 0.27 (30%) in RPBE. These are too few for a pass.", "A lower arrangement may exist. A fragment that is no step's reactant has seldom had such a start.", "Of 161 random states and tops on covered faces, a search twice as long from another seed found one lower by over 0.1 eV for 29 (18%), by 1.12 eV at most, and only a higher one for 25. It found one for 1 of the 2 that had none.", "In 14 random cases with no spin in the narrower cells, VASP's r²SCAN+rVV10 gave the saddles' heights over their two ends within 0.008 eV of this program's on average (1.0% of their mean size), and 0.04 eV at worst."], "search": "The learned potential PET-MAD relaxed 40 starts, and then 16 changes to the lowest. Another learned potential relaxed the lowest again, with more starts. DFT relaxed 5 of the proposed structures.", "reaction": "BH3(g) + HF(g) → BF* + 2 H2(g)", "its_energy_eV": {"covered": {"rev-vdW-DF2": -2.53, "r²SCAN+rVV10": -2.58, "optB88-vdW": -2.41, "RPBE": -2.02, "range": "0.56 eV, 23% of their mean size (0.17 eV without RPBE)", "signs": "agree"}, "clean": {"rev-vdW-DF2": -2.8, "r²SCAN+rVV10": -2.92, "optB88-vdW": -2.7, "RPBE": -2.35}}, "rise_from_the_clean_face_eV": {"rev-vdW-DF2": 0.27, "r²SCAN+rVV10": 0.34, "optB88-vdW": 0.29, "RPBE": 0.32, "range": "0.07 eV, 23% of their mean size (0.07 eV without RPBE)", "signs": "agree"}, "in_rev-vdW-DF2": {"bonded": "B to 4 B and 1 Mo", "bonded_on_the_clean_face": "B to 4 Mo", "bonds_to_the_slab_Å": {"B1–B(l)": [1.74, 1.76, 1.79, 1.83], "B1–Mo(s)": [2.69]}, "own_bonds_Å": {"B1–F2": 1.35}, "bader_charge_e": 0.07, "bader_charges_e": {"B1": 0.9, "F2": -0.83}, "work_function_eV": {"the_layer_alone": 5.29, "with_it": 5.51}, "structure_Å": "B1 0.00 0.00 1.54; F2 -0.25 -0.36 2.82; Mo(s) -1.71 -1.46 0.06; B(l) 0.54 -0.92 0.17; B(l) 0.14 1.60 0.83; B(l) -1.15 0.63 0.31; B(l) 1.58 0.42 0.72"}, "run_times": ["a search for a fragment's layers with the learned potential PET-MAD (92 atoms): 2,033 s on 16 vCPUs (AMD EPYC).", "anneals by molecular dynamics, and relaxations with a learned potential, and not DFT (92 atoms): 114 s on one shared H100.", "relaxations with a learned potential, and not DFT, 2 runs (92 to 94 atoms): 2 to 5 s each on one shared H100.", "rev-vdW-DF2 relaxation of a slab in our DFT code, 10 runs (92 to 94 atoms): 79 to 270 s each on 16 vCPUs (AMD EPYC, Intel Xeon).", "rev-vdW-DF2 single point on a slab in our DFT code, with a search for lower electronic states, 5 runs (92 to 94 atoms): 32 to 864 s each on 16 vCPUs (AMD EPYC, Intel Xeon).", "a search for a fragment's poses with the learned potential PET-MAD (94 atoms): 169 s on 16 vCPUs (AMD EPYC).", "r²SCAN+rVV10 single point on a slab in our DFT code, with a search for lower electronic states, 2 runs (92 to 94 atoms): 324 to 341 s each on 16 vCPUs (AMD EPYC, Intel Xeon).", "optB88-vdW single point on a slab in our DFT code, with a search for lower electronic states, 2 runs (92 to 94 atoms): 78 to 284 s each on 16 vCPUs (AMD EPYC, Intel Xeon).", "RPBE single point on a slab in our DFT code, with a search for lower electronic states, 2 runs (92 to 94 atoms): 66 to 77 s each on 16 vCPUs (AMD EPYC, Intel Xeon).", "rev-vdW-DF2 force constants of an adsorbate by finite differences in our DFT code (94 atoms): 218 s on 16 vCPUs (AMD EPYC)."]}